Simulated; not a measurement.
{"formula": "LiPaGeS4", "space_group": "Imma", "property": "relaxed structure and formation energy", "method": {"name": "r²SCAN", "program": "dft", "known_error": "On compounds of Pa to Cm in our tests, with or without rVV10, it missed over 50 measured formation enthalpies by 0.07 to 0.08 eV per atom and 147 volumes by 2.2% on average. Its competing phases and elements may have used any of our builds. Put on one zero, their energies agreed within 0.13 meV per atom in nine of ten, but about one magnetic run in fifty ended in another state."}, "notes": ["A learned potential took the relaxation's first steps, and DFT finished it. No distortion of lower symmetry was looked for, except any that an order of spins or orbitals brings, so the crystal may be unstable against one.", "The values with spin–orbit coupling rest on a further run, with no atom moved. All the others leave it out. With Pa to Cm we haven't tested the coupling's effect on the formation energy against measurement, and it can differ much between functionals and between programs.", "The hull is built from a list of measured and predicted phases of these elements, in the same method. Most of those were relaxed by a learned potential and then loosely by DFT, which in a few left the potential's cell as it was.", "In our tests the cohesive energies of Th to Cm missed by up to 1 eV per atom.", "A label such as S1 counts that element's sites, in the structure's order.", "Our list of phases has no other structure of this formula, so none was compared.", "Few compounds of Pa have been made, so a missing competing phase is likelier than usual.", "Protactinium has no stable isotope, so this crystal is radioactive.", "With spin–orbit coupling a gap in r²SCAN is usually too narrow, so it needn't be nearer the real one than the gap without."], "structure": {"cell": {"a": 7.588, "b": 8.092, "c": 11.046}, "sites": [["Li", "4e", 0, 0.25, 0.6427], ["Pa", "4a", 0, 0, 0], ["Ge", "4c", 0.25, 0.25, 0.25], ["S", "8h", 0, 0.0152, 0.2332], ["S", "8i", 0.2343, 0.25, 0.0061]], "relaxed_in": "r²SCAN", "before_relaxation": {"source": "a calculated one from the Alexandria database", "space_group": "Imma", "cell": {"a": 7.652, "b": 8.118, "c": 11.088}, "sites": [["Li", "4e", 0, 0.25, 0.6424], ["Pa", "4a", 0, 0, 0], ["Ge", "4c", 0.25, 0.25, 0.25], ["S", "8h", 0, 0.0149, 0.2327], ["S", "8i", 0.2321, 0.25, 0.0053]]}}, "values": {"formation_energy_eV_per_atom": -1.272, "energy_above_hull_meV_per_atom": 52, "cohesive_energy_eV_per_atom": 4.65, "band_gap_eV": 0.98, "gap_is_direct": false, "least_direct_gap_eV": 1.05, "density_g_per_cm3": 4.3, "volume_Å3_per_atom": 24.22, "magnetic_order": "none", "formation_energy_with_spin_orbit_eV_per_atom": -1.281, "band_gap_with_spin_orbit_eV": 0.81, "least_direct_gap_with_spin_orbit_eV": 0.83, "dimensions_of_bonding": 3, "is_polar": false, "nearest_neighbours_Å": {"Li–S": 2.55, "Pa–S": 2.58, "Ge–S": 2.69}, "neighbours": {"Li": "4 S (2 at 2.55 and 2 at 2.60 Å) [LiS₄ tetrahedron, angles 102 to 115°]", "Pa": "6 S (2 at 2.58 and 4 at 2.69 Å) [PaS₆ octahedron, angles 83 to 97°]", "Ge": "6 S (4 at 2.69 and 2 at 2.70 Å) [GeS₆ octahedron, angles 84 to 96°]", "S1": "1 Li at 2.55 Å, 1 Pa at 2.58 Å and 2 Ge at 2.69 Å", "S2": "1 Li at 2.60 Å, 2 Pa at 2.69 Å and 1 Ge at 2.70 Å"}, "shortest_distances_of_other_pairs_Å": {"Ge–Ge": 3.79, "Pa–Ge": 3.91}, "lowest_mixture_of_other_formulas": [{"formula": "Pa2S5", "space_group": "C2/c", "share_of_atoms": 0.5, "formation_energy_eV_per_atom": -1.766, "structure_is_from": "Alexandria"}, {"formula": "Li2GeS3", "space_group": "Cmc2_1", "share_of_atoms": 0.429, "formation_energy_eV_per_atom": -1.029, "structure_is_by_analogy": true}, {"formula": "Ge", "share_of_atoms": 0.071}], "energy_above_that_mixture_meV_per_atom": 52}, "notes_on_the_results": {"notes": ["Through its 4 S, Li shares corners with 6 Pa and 6 Ge. Through its 6 S, Pa shares edges with 2 Pa and 4 Ge, and corners with 6 Li. Through its 6 S, Ge shares edges with 4 Pa and 2 Ge, and corners with 6 Li.", "The formation energy is relative to bcc Li, tetragonal Pa, diamond Ge and orthorhombic S₈.", "No moments survive from a start with parallel spins.", "The band gap is indirect, from the zone-boundary point k = (0.5, 0, 0.5) to Γ. The least direct gap lies at a point near k = (0.32, 0, 0.75). Here k is in the reciprocal axes of the conventional cell.", "At its size, the gap in r²SCAN is typically 20 to 40% too narrow, by our tests, and can be under half the real one."]}, "run_times": {"relaxation_and_ground_state": ["The learned potential PET-MAD, first guess at the structure, which DFT may not use (14 atoms): 9 s on 4 vCPUs (AMD EPYC).", "r²SCAN single point, 4 runs (14 atoms): from 19 s (3×3×3 k-mesh) to 45 s (5×5×5 k-mesh) on 4 vCPUs (Intel Xeon), summing to 2.2 min.", "r²SCAN relaxation (14 atoms, 4×4×4 k-mesh, 7 steps): 13 s on 16 vCPUs (Intel Xeon).", "r²SCAN single point with band energies (14 atoms, 3×3×3 k-mesh, bands at 58 k-points): 8 s on 16 vCPUs (Intel Xeon).", "r²SCAN single point with band energies, 2 runs (14 atoms, 3×3×3 k-mesh): 22 s (bands at 26 k-points) and 25 s (bands at 17 k-points) on 4 vCPUs (Intel Xeon).", "r²SCAN+SOC single point with band energies, 2 runs (14 atoms, 3×3×3 k-mesh): 13 s (bands at 13 k-points) and 14 s (with a search for the band edges over many further k-points) on 16 vCPUs (Intel Xeon).", "Together these used 25 vCPU-minutes."]}}